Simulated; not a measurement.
{"formula": "HfCrGa5", "space_group": "P4/mmm", "property": "plasma frequency and Fermi velocity", "method": {"name": "r²SCAN", "program": "The DFT code and BoltzTraP2 26.3.1", "known_error": "In our tests on 28 metals, its plasma frequencies missed the measured ones by 13% in the median and were mostly too high, most of all in the magnets Fe and FeSn, at 1.7 and 2.6 times the measured."}, "notes": ["BoltzTraP2 interpolated the bands from 243 irreducible k-points. The sums over the Fermi surface are at 300 K, without spin–orbit coupling. The plasma frequency is Drude's, unscreened. All electrons are taken to have one mean free path λ, which isn't calculated. Correlations that make electrons heavier are left out.", "These are the figures of the magnetic order that is given, and can change much with that order.", "The remaining notes are on the crystal's structure and ground state.", "r²SCAN puts the magnetic metals Cr, Fe and Co too low in energy beside many of their compounds, so one that has been made can seem unstable, most of all where that element is among its competing phases.", "r²SCAN can give a metal moments that are too large, or that the real one lacks, and can choose the wrong order."], "caution": "The crystal's structure or ground state is in some doubt; see the notes after the results.", "values": {"plasma_frequency_eV": 4.46, "rms_fermi_velocity_1e5_m_per_s": 6.2, "resistivity_times_mean_free_path_1e-16_ohm_m2": 17.5, "lowest_plasma_frequency_eV": 3.05, "highest_plasma_frequency_eV": 5.02, "resistivity_times_mean_free_path_along_best_axis_1e-16_ohm_m2": 14.7, "resistivity_times_mean_free_path_along_worst_axis_1e-16_ohm_m2": 28.4}, "structure": {"cell": {"a": 4.051, "c": 7.127}, "sites": [["Hf", "1a", 0, 0, 0], ["Cr", "1b", 0, 0, 0.5], ["Ga", "1c", 0.5, 0.5, 0], ["Ga", "4i", 0, 0.5, 0.2894]], "relaxed_in": "r²SCAN", "starting_structure": "a guess, made by putting other elements into a known structure and scaling its cell"}, "ground_state": {"method": "r²SCAN", "program": "dft", "energy_above_hull_meV_per_atom": 57, "magnetic_order": "antiferromagnetic"}, "notes_on_the_results": {"notes": ["The plasma frequency is 5.02 eV in the ab plane and 3.05 along c, with a root mean square of 4.46. On their own k-mesh, these sums have 0.33 states per eV and atom at the Fermi level.", "The resistivity times λ is 14.7 × 10⁻¹⁶ Ω m² in the ab plane and 28.4 along c, with a harmonic mean of 17.5.", "The remaining notes are on the crystal's structure and ground state.", "Against the structure on which the magnetic orders were first compared, the lowest one's relaxation strains the crystal by up to 2.4%."]}, "run_times": {"this_property": ["r²SCAN single point with band energies, 5 runs (14 atoms, 392 k-points, spin-polarised): from 21 s (bands at 45 k-points) to 75 s (bands at 320 k-points) on 16 vCPUs (AMD EPYC), summing to 4.0 min.", "BoltzTraP2, band interpolation and Boltzmann transport, 3 runs (14 atoms, 16 bands): from 10 s (45 irreducible k-points) to 17 s (243 irreducible k-points) on 4 vCPUs (AMD EPYC), summing to 38 s.", "Together these used 66 vCPU-minutes."]}}